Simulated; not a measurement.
{"formula": "Sr3Ir2Zn4", "space_group": "C2/m", "property": "electric field gradients and quadrupole couplings", "method": {"name": "r²SCAN", "program": "dft", "known_error": "These runs use's own PAW data, which differ from the ground state's."}, "notes": ["The gradients are for atoms at rest. Vzz is the tensor's principal value of largest size. A coupling is the size of eQVzz/h, for the isotope's tabulated quadrupole moment Q (Stone, IAEA, INDC(NDS)-0833, 2021). A site's number counts its element's sites in the structure's order.", "Spin–orbit coupling is left out, which can move the gradients at and beside Ir. In our tests it moved some heavy elements' by next to nothing, and Bi's in Bi₂Se₃ by over half."], "caution": "Some of these results are doubtful; see the notes after them.", "structure": {"cell": {"a": 11.217, "b": 4.369, "c": 9.225, "beta": 111.5}, "sites": [["Sr", "2a", 0, 0, 0], ["Sr", "4i", 0.3812, 0, 0.311], ["Ir", "4i", 0.3353, 0, 0.7006], ["Zn", "4i", 0.1534, 0, 0.4267], ["Zn", "4i", 0.2766, 0, 0.9321]], "relaxed_in": "r²SCAN", "starting_structure": "a calculated one from the Alexandria database"}, "values": {"sites": {"Sr1": {"Vzz_1e21_V_per_m2": 6.53, "asymmetry": 0.49, "isotope": "87Sr", "quadrupole_coupling_size_MHz": 48.1, "highest_NQR_line_MHz": 7.86}, "Sr2": {"Vzz_1e21_V_per_m2": -5.9, "asymmetry": 0.93, "isotope": "87Sr", "quadrupole_coupling_size_MHz": 43.5, "highest_NQR_line_MHz": 6.71}, "Ir": {"Vzz_1e21_V_per_m2": 11.6, "asymmetry": 0.62, "Vzz_axis": "at 75° to its shortest bond (to Zn)", "isotope": "191Ir", "quadrupole_coupling_size_MHz": 230, "highest_NQR_line_MHz": 122}, "Zn1": {"Vzz_1e21_V_per_m2": 6.63, "asymmetry": 0.48, "isotope": "67Zn", "quadrupole_coupling_size_MHz": 19.6, "highest_NQR_line_MHz": 5.64}, "Zn2": {"Vzz_1e21_V_per_m2": -9.02, "asymmetry": 0.92, "isotope": "67Zn", "quadrupole_coupling_size_MHz": 26.6, "highest_NQR_line_MHz": 7.13}}}, "ground_state": {"method": "r²SCAN", "program": "dft", "energy_above_hull_meV_per_atom": null, "magnetic_order": "none"}, "notes_on_the_results": {"notes": ["By Löwdin's projections in the DFT code, Ir's d orbitals hold 8.53 electrons, and dxy + dx²−y² − (dxz + dyz)/2 − dz² is −0.02, with z along the axis of Vzz. These counts move charge from anions to cations, so they compare only between sites with like neighbours, and to about 0.03 electron. A positive imbalance makes Vzz more positive, but uneven p orbitals, which aren't counted, often outweigh it.", "The gradient at Ir is less sure than the known error says.", "At Sr1, Sr2, Zn1 and Zn2, a coarser mesh of k-points may change the gradient by up to a quarter, or by 0.04 × 10²¹ V/m² where it is small.", "Where the asymmetry is near 1, Vzz's sign and axis say little.", "The remaining notes are on the crystal's structure and ground state.", "We don't give the energy above the hull, which is in doubt."]}, "run_times": {"this_property": ["r²SCAN single point with electric field gradients (9 atoms, 1,920 k-points): 90 s on 16 vCPUs (Intel Xeon).", "r²SCAN single point with electric field gradients on a coarser k-mesh as a check (9 atoms, 972 k-points): 58 s on 4 vCPUs (Intel Xeon).", "r²SCAN single point (9 atoms, 480 k-points): 13 s on 16 vCPUs (AMD EPYC).", "Together these used 31 vCPU-minutes."]}}